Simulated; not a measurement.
{"formula": "La3Zn", "space_group": "Immm", "property": "electric field gradients and quadrupole couplings", "method": {"name": "r²SCAN", "program": "dft", "known_error": "In our tests on 74 crystals, 83 quadrupole couplings of various elements lay typically 10% from the measured ones, and within 25% four times in five, though small ones can be far off."}, "notes": ["The gradients are for atoms at rest. Vzz is the tensor's principal value of largest size. A coupling is the size of eQVzz/h, for the isotope's tabulated quadrupole moment Q (Stone, IAEA, INDC(NDS)-0833, 2021). A site's number counts its element's sites in the structure's order."], "caution": "Some of these results are doubtful; see the notes after them.", "structure": {"cell": {"a": 3.902, "b": 5.469, "c": 12.042}, "sites": [["La", "2a", 0, 0, 0], ["La", "4j", 0.5, 0, 0.2927], ["Zn", "2c", 0.5, 0.5, 0]], "relaxed_in": "r²SCAN", "starting_structure": "a calculated one from the Alexandria database"}, "values": {"sites": {"La1": {"Vzz_1e21_V_per_m2": 3.77, "asymmetry": 0.33, "Vzz_axis": "along c", "isotope": "139La", "quadrupole_coupling_size_MHz": 18.8, "highest_NQR_line_MHz": 3.98}, "La2": {"Vzz_1e21_V_per_m2": 18.6, "asymmetry": 0.24, "Vzz_axis": "along b", "isotope": "139La", "quadrupole_coupling_size_MHz": 92.7, "highest_NQR_line_MHz": 19.7}, "Zn": {"Vzz_1e21_V_per_m2": 1.31, "asymmetry": 0.48, "isotope": "67Zn", "quadrupole_coupling_size_MHz": 3.87, "highest_NQR_line_MHz": 1.12}}}, "ground_state": {"method": "r²SCAN", "program": "dft", "energy_above_hull_meV_per_atom": 24, "magnetic_order": "none"}, "notes_on_the_results": {"notes": ["At Zn, a coarser mesh of k-points may change the gradient by up to a quarter, or by 0.04 × 10²¹ V/m² where it is small.", "The remaining notes are on the crystal's structure and ground state.", "Another structure of this formula, one from Alexandria in space group P4/mmm, lies 5 meV per atom below the crystal."]}, "run_times": {"this_property": ["r²SCAN single point with electric field gradients, 2 runs (4 atoms): 14 s (3,000 k-points) and 33 s (8,232 k-points) on 16 vCPUs (AMD EPYC)."]}}